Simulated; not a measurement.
{"formula": "BaCa2V2O8", "space_group": "R-3", "property": "effective masses", "method": {"name": "r²SCAN without spin–orbit coupling or phonons, as the bare bands' conductivity masses, averaged over each edge's carriers at 300 K", "program": "The DFT code and BoltzTraP2 26.3.1"}, "notes": ["A carrier's mass is the harmonic mean over directions.", "The distance to the next band is the least at one k-point, among the states within 0.1 eV of the edge.", "Coordinates of k are in the reciprocal axes of the conventional cell.", "The remaining notes are on the crystal's structure and ground state.", "In our tests on thirteen oxides of pentavalent V, the gap in r²SCAN was from 13% narrower than the measured one to 30% wider, and more often wider."], "caution": "Some of these results are doubtful; see the notes after them.", "values": {"electron_mass_mₑ": 7.9, "electron_masses_by_direction_mₑ": {"in the ab plane": 7.9, "along c": 7.8}, "electron_density_of_states_mass_mₑ": 14, "effective_density_of_conduction_states_at_300_K_per_cm3": 1.3e+21, "conduction_bottom_at": "zone-boundary point k = (0.5, 0, 0.5)", "distance_to_the_next_conduction_band_eV": 0.03, "hole_mass_mₑ": 5.6, "hole_masses_by_direction_mₑ": {"in the ab plane": 10, "along c": 3.0}, "hole_density_of_states_mass_mₑ": 18, "effective_density_of_valence_states_at_300_K_per_cm3": 1.9e+21, "valence_top_at": "near k = (0.21, −0.12, 1.33)", "distance_to_the_next_valence_band_eV": 0.0}, "structure": {"cell": {"a": 5.562, "c": 19.838}, "sites": [["Ba", "3a", 0, 0, 0], ["Ca", "6c", 0, 0, 0.199], ["V", "6c", 0, 0, 0.4115], ["O", "6c", 0, 0, 0.3264], ["O", "18f", 0.0096, 0.4191, 0.2269]], "relaxed_in": "r²SCAN", "starting_structure": "a calculated one from the Open Quantum Materials Database"}, "ground_state": {"method": "r²SCAN", "program": "dft", "energy_above_hull_meV_per_atom": 0, "magnetic_order": "none"}, "notes_on_the_results": {"on_the_method": {"known_error": "We have no test on bands as narrow as its electrons' and holes', whose masses depend strongly on the functional, and whose real carriers often hop as small polarons."}}, "run_times": {"this_property": ["r²SCAN single point with band energies, 3 runs (13 atoms, 4×4×4 k-mesh): from 7 s (bands at 1 k-point) to 20 s (bands at 81 k-points) on 4 vCPUs (AMD EPYC), summing to 40 s.", "r²SCAN single point with band energies, 4 runs (13 atoms, 4×4×4 k-mesh): from 8 s (bands at 297 k-points) to 16 s (bands at 320 k-points) on 16 vCPUs (AMD EPYC), summing to 46 s.", "BoltzTraP2, band interpolation and Boltzmann transport (13 atoms, 10 bands, 659 irreducible k-points): 39 s on 4 vCPUs (AMD EPYC).", "Together these used 18 vCPU-minutes."]}}